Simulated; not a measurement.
{"material": "amorphous La₀.₈Hf₀.₂O₁.₃₇N₀.₁₅ on Si", "family": "amorphous insulators on silicon, germanium and other cubic channels", "design": {"channel": "Si", "host": "La", "guest": "Hf", "share": 0.2, "nitrogen": 0.1}, "what": "one cell of amorphous La₀.₈Hf₀.₂O₁.₃₇N₀.₁₅", "formula": "Hf7La29N5O50", "method": "Quenched from the melt with the learned potential PET-MAD, which also gave the vibrations, and relaxed with its cell in r²SCAN (our DFT code). The gap with vibrations is from one snapshot, so its difference from the gap at rest is noisy. A gap is at Γ. It passes over one filled level for every 20 anions, and up to as many empty ones that are spread over fewer than ten atoms. The optical permittivity is from r²SCAN in VASP.", "check_against_measurements": {"summary": "This method failed its check, against internal photoemission from one group on 12 channels and photoemission from seven groups on silicon. Between channels, a change in the insulator's conduction edge over the channel's valence edge was 0.68 eV off (root mean square), where 0.5 was allowed and predicting no change gives 0.70. A change of insulator was 0.69 eV off for electrons, against 0.64, and 0.87 for holes, against 0.92. Without silica, both were about twice as far off as predicting no change. Against internal photoemission, the conduction edges of insulators other than silica lay 0.5 eV too low on silicon, on average, and 0.5 eV too high on germanium. Barriers for holes were 0.7 eV too high on average, and Al₂O₃'s and HfO₂'s on silicon 0.9 to 2.3 eV too high. Nine of the alloy channels weren't compared, SiGe among them. The channel's gap, which the barrier for electrons subtracts, is unchecked, as are the density, the permittivity and the bonds.", "properties": {}}, "caveats": ["By our own rule, a cell is partly crystallised if its cations' strongest Bragg peak is over half a perfect crystal's. Glassy ones have 0.15 to 0.4 of it, and some lie between.", "The hybrid's gaps of these glasses can miss those of real films by about 2 eV either way. Silica's is 9.9 eV against a measured 8.9 (Afanas'ev and Stesmans, 2000)."], "quench_ps": 13.8, "partly_crystallised": false, "density_g_cm3": 6.438, "optical_permittivity_zz": 4.292, "gap_ev": {"r2scan": 2.853, "hse06": 3.721, "dielectric_dependent_pbe0": 4.322, "dielectric_dependent_pbe0_with_vibrations": 4.139}, "cations": {"Hf": {"anions_around": 5.571, "median_bond_angstrom": 2.083}, "La": {"anions_around": 6.207, "median_bond_angstrom": 2.462}}, "largest_force_left_ev_angstrom": 0.052, "structure_from_learned_potential": {"lattice_angstrom": [[11.642, 0.0, 0.0], [0.0, 11.642, 0.0], [0.0, 0.0, 11.642]], "sites_fractional": [["O", 0.4566, 0.7672, 0.346], ["La", 0.7075, 0.1043, 0.3855], ["O", 0.0645, 0.3039, 0.1734], ["N", 0.0338, 0.4569, 0.6574], ["La", 0.2356, 0.2219, 0.0805], ["La", 0.4957, 0.8726, 0.5792], ["O", 0.1488, 0.6407, 0.5662], ["O", 0.2903, 0.2336, 0.8825], ["Hf", 0.9859, 0.9358, 0.3749], ["O", 0.8502, 0.1687, 0.0655], ["La", 0.525, 0.789, 0.9401], ["O", 0.4999, 0.5112, 0.6574], ["O", 0.6294, 0.7171, 0.5214], ["O", 0.5723, 0.3792, 0.0452], ["O", 0.571, 0.1544, 0.2384], ["La", 0.2615, 0.143, 0.4171], ["La", 0.1813, 0.9136, 0.0846], ["N", 0.3548, 0.7866, 0.0656], ["O", 0.0719, 0.7576, 0.0396], ["O", 0.0771, 0.094, 0.0824], ["O", 0.0985, 0.8453, 0.2715], ["La", 0.8263, 0.4316, 0.3984], ["La", 0.4244, 0.078, 0.8708], ["O", 0.8916, 0.0063, 0.2395], ["La", 0.6673, 0.6136, 0.7117], ["O", 0.1576, 0.2871, 0.5294], ["La", 0.1995, 0.4518, 0.2508], ["O", 0.5396, 0.2356, 0.821], ["O", 0.0914, 0.8812, 0.5073], ["La", 0.1702, 0.9016, 0.7093], ["O", 0.0354, 0.5676, 0.892], ["Hf", 0.9596, 0.1654, 0.2033], ["O", 0.5704, 0.9828, 0.9987], ["O", 0.5183, 0.759, 0.739], ["Hf", 0.1155, 0.5919, 0.7428], ["O", 0.7805, 0.5734, 0.2686], ["O", 0.6545, 0.9387, 0.2869], ["Hf", 0.8735, 0.3949, 0.7045], ["O", 0.7081, 0.6757, 0.9013], ["O", 0.8708, 0.0179, 0.4835], ["La", 0.4799, 0.5603, 0.4571], ["N", 0.2637, 0.4874, 0.7579], ["La", 0.5996, 0.2943, 0.6222], ["O", 0.5856, 0.7474, 0.1349], ["N", 0.0264, 0.5141, 0.3924], ["O", 0.0721, 0.1007, 0.3587], ["La", 0.9798, 0.6816, 0.2136], ["La", 0.2258, 0.6294, 0.9998], ["O", 0.2633, 0.6449, 0.2461], ["O", 0.5844, 0.1166, 0.5438], ["O", 0.9998, 0.7396, 0.7258], ["La", 0.7112, 0.2801, 0.9452], ["La", 0.2417, 0.7784, 0.4079], ["O", 0.8888, 0.7872, 0.3797], ["La", 0.6853, 0.571, 0.0862], ["O", 0.8284, 0.7589, 0.1084], ["La", 0.4204, 0.4011, 0.8973], ["O", 0.0802, 0.5384, 0.122], ["La", 0.1559, 0.2944, 0.7385], ["O", 0.317, 0.2549, 0.268], ["O", 0.8087, 0.434, 0.0254], ["O", 0.4378, 0.6023, 0.8935], ["N", 0.9533, 0.2898, 0.8241], ["La", 0.9911, 0.4052, 0.0052], ["Hf", 0.3757, 0.6297, 0.728], ["La", 0.9119, 0.7474, 0.9139], ["O", 0.5099, 0.5428, 0.2375], ["La", 0.9742, 0.1689, 0.5399], ["O", 0.2997, 0.4778, 0.435], ["La", 0.9855, 0.0841, 0.8937], ["Hf", 0.4261, 0.6917, 0.1987], ["O", 0.1372, 0.9555, 0.8906], ["O", 0.812, 0.291, 0.5812], ["La", 0.9508, 0.684, 0.5411], ["O", 0.3356, 0.973, 0.3712], ["O", 0.3708, 0.7176, 0.5688], ["O", 0.7148, 0.4129, 0.778], ["O", 0.3426, 0.0607, 0.0636], ["O", 0.2984, 0.425, 0.0605], ["La", 0.7611, 0.953, 0.0922], ["O", 0.3676, 0.9712, 0.7062], ["O", 0.8627, 0.2416, 0.3321], ["O", 0.8576, 0.9402, 0.9193], ["La", 0.6905, 0.7522, 0.3316], ["La", 0.5058, 0.3365, 0.2365], ["Hf", 0.141, 0.47, 0.5126], ["O", 0.5989, 0.383, 0.4286], ["O", 0.2386, 0.7195, 0.7953], ["O", 0.8141, 0.5387, 0.59], ["O", 0.0805, 0.0969, 0.6937], ["La", 0.4721, 0.9836, 0.2002]]}, "structure_after_r2scan": {"lattice_angstrom": [[11.772, -0.29, -0.018], [-0.29, 11.65, 0.385], [-0.018, 0.385, 11.581]], "sites_fractional": [["O", 0.4604, 0.7413, 0.3395], ["La", 0.7282, 0.0766, 0.3796], ["O", 0.0772, 0.3033, 0.171], ["N", 0.0205, 0.4752, 0.6566], ["La", 0.2465, 0.2257, 0.0941], ["La", 0.487, 0.9023, 0.5651], ["O", 0.1243, 0.6635, 0.5533], ["O", 0.2803, 0.2463, 0.8818], ["Hf", 1.0, 0.9352, 0.3756], ["O", 0.8637, 0.1603, 0.063], ["La", 0.5411, 0.7989, 0.9421], ["O", 0.483, 0.5244, 0.6859], ["O", 0.6374, 0.6933, 0.518], ["O", 0.5625, 0.3793, 0.0462], ["O", 0.6004, 0.1591, 0.2372], ["La", 0.2639, 0.102, 0.4389], ["La", 0.2009, 0.9135, 0.0837], ["N", 0.3808, 0.8146, 0.0675], ["O", 0.0791, 0.7692, 0.029], ["O", 0.0888, 0.0903, 0.0902], ["O", 0.1071, 0.851, 0.2714], ["La", 0.8149, 0.4171, 0.4004], ["La", 0.3795, 0.0807, 0.8585], ["O", 0.8945, 0.004, 0.25], ["La", 0.6615, 0.6027, 0.7089], ["O", 0.1428, 0.3143, 0.521], ["La", 0.2165, 0.4537, 0.25], ["O", 0.5228, 0.2275, 0.8172], ["O", 0.1357, 0.924, 0.4927], ["La", 0.1568, 0.9139, 0.6993], ["O", 0.0339, 0.5772, 0.8899], ["Hf", 0.9715, 0.1641, 0.205], ["O", 0.6046, 0.9845, 0.0151], ["O", 0.5067, 0.7887, 0.7416], ["Hf", 0.11, 0.6073, 0.7355], ["O", 0.7136, 0.5313, 0.2785], ["O", 0.6623, 0.9226, 0.2774], ["Hf", 0.869, 0.3829, 0.7097], ["O", 0.7142, 0.6734, 0.8883], ["O", 0.8921, 0.9993, 0.4913], ["La", 0.4642, 0.5555, 0.4714], ["N", 0.2515, 0.5084, 0.7657], ["La", 0.6066, 0.2546, 0.6301], ["O", 0.5843, 0.7066, 0.1334], ["N", 0.992, 0.5246, 0.3877], ["O", 0.0768, 0.1049, 0.349], ["La", 0.9991, 0.6828, 0.2148], ["La", 0.2199, 0.6308, 0.9931], ["O", 0.2462, 0.6606, 0.2174], ["O", 0.6048, 0.0803, 0.5447], ["O", 0.9932, 0.7528, 0.7183], ["La", 0.6923, 0.2618, 0.9722], ["La", 0.2486, 0.7659, 0.4078], ["O", 0.8965, 0.7814, 0.3751], ["La", 0.6904, 0.557, 0.0723], ["O", 0.8332, 0.7359, 0.1112], ["La", 0.4166, 0.4122, 0.8922], ["O", 0.0776, 0.5354, 0.1231], ["La", 0.1545, 0.3172, 0.733], ["O", 0.3298, 0.2479, 0.2842], ["O", 0.8061, 0.4107, 0.0411], ["O", 0.4293, 0.6176, 0.9071], ["N", 0.9678, 0.2902, 0.8263], ["La", 0.9897, 0.4031, 0.0071], ["Hf", 0.3742, 0.655, 0.7358], ["La", 0.9145, 0.7459, 0.9105], ["O", 0.4319, 0.5131, 0.2561], ["La", 0.9807, 0.1703, 0.5308], ["O", 0.2688, 0.5343, 0.4347], ["La", 0.0081, 0.0921, 0.896], ["Hf", 0.4203, 0.6827, 0.1921], ["O", 0.1912, 0.9888, 0.8833], ["O", 0.8168, 0.2753, 0.5891], ["La", 0.9212, 0.6772, 0.5464], ["O", 0.369, 0.9625, 0.3838], ["O", 0.3706, 0.7225, 0.5679], ["O", 0.7184, 0.3909, 0.7916], ["O", 0.3577, 0.0753, 0.0627], ["O", 0.2844, 0.4322, 0.0513], ["La", 0.785, 0.9489, 0.0909], ["O", 0.3435, 0.013, 0.6456], ["O", 0.8705, 0.232, 0.3326], ["O", 0.8826, 0.9396, 0.9175], ["La", 0.6895, 0.7311, 0.3234], ["La", 0.5162, 0.3312, 0.2614], ["Hf", 0.1123, 0.4891, 0.5026], ["O", 0.5657, 0.3675, 0.4626], ["O", 0.2342, 0.7381, 0.7863], ["O", 0.7983, 0.5177, 0.5925], ["O", 0.0787, 0.1037, 0.6912], ["La", 0.4902, 0.9887, 0.1894]]}, "run_times": ["r²SCAN and HSE06 on the channel's crystal in our DFT code (8 atoms): 26 s on 16 vCPUs (Intel Xeon).", "melt, quench and vibrations of the glass with PET-MAD, 6 runs (91 atoms): 1,690 to 2,629 s each on 4 vCPUs (AMD EPYC).", "r²SCAN relaxation of the glass in our DFT code, 6 runs (91 atoms): 607 to 926 s each on 16 vCPUs (AMD EPYC, Intel Xeon).", "levels of the glass in our DFT code, once with HSE06 and twice with dielectric-dependent PBE0, 6 runs (91 atoms): 350 to 591 s each on 16 vCPUs (AMD EPYC, Intel Xeon).", "melt and quench of the insulator on the channel with PET-MAD, 10 runs (204 atoms): 463 to 1,085 s each on 16 vCPUs (AMD EPYC, Intel Xeon).", "r²SCAN relaxation of the stack in our DFT code, 10 runs (204 atoms): 148 to 405 s each on 16 vCPUs (AMD EPYC, Intel Xeon)."]}